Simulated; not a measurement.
{"formula": "La8Ge5P", "space_group": "I-4", "property": "electric field gradients and quadrupole couplings", "method": {"name": "r²SCAN", "program": "dft", "known_error": "In our tests on 74 crystals, 83 quadrupole couplings of various elements lay typically 10% from the measured ones, and within 25% four times in five, though small ones can be far off."}, "notes": ["The gradients are for atoms at rest. Vzz is the tensor's principal value of largest size. A coupling is the size of eQVzz/h, for the isotope's tabulated quadrupole moment Q (Stone, IAEA, INDC(NDS)-0833, 2021). A site's number counts its element's sites in the structure's order."], "caution": "Some of these results are doubtful; see the notes after them.", "structure": {"cell": {"a": 9.333, "c": 9.336}, "sites": [["La", "8g", 0.0662, 0.3164, 0.9408], ["La", "8g", 0.0668, 0.1883, 0.3078], ["Ge", "2a", 0, 0, 0], ["Ge", "8g", 0.1254, 0.249, 0.6251], ["P", "2c", 0, 0.5, 0.25]], "relaxed_in": "r²SCAN", "starting_structure": "a calculated one from the Alexandria database"}, "values": {"sites": {"La1": {"Vzz_1e21_V_per_m2": -6.37, "asymmetry": 0.48, "Vzz_axis": "at 54° to its shortest bond (to Ge)", "isotope": "139La", "quadrupole_coupling_size_MHz": 31.7, "highest_NQR_line_MHz": 6.63}, "La2": {"Vzz_1e21_V_per_m2": -6.01, "asymmetry": 0.53, "Vzz_axis": "at 56° to its shortest bond (to P)", "isotope": "139La", "quadrupole_coupling_size_MHz": 29.9, "highest_NQR_line_MHz": 6.23}, "Ge1": {"Vzz_1e21_V_per_m2": 4.58, "asymmetry": 0.0, "isotope": "73Ge", "quadrupole_coupling_size_MHz": 21.7, "highest_NQR_line_MHz": 3.62}, "Ge2": {"Vzz_1e21_V_per_m2": 4.0, "asymmetry": 0.04, "isotope": "73Ge", "quadrupole_coupling_size_MHz": 19.0, "highest_NQR_line_MHz": 3.16}, "P": {"Vzz_1e21_V_per_m2": 2.77, "asymmetry": 0.0}}}, "ground_state": {"method": "r²SCAN", "program": "dft", "energy_above_hull_meV_per_atom": 13, "magnetic_order": "none"}, "notes_on_the_results": {"notes": ["At Ge1, Ge2 and P, a coarser mesh of k-points may change the gradient by up to a quarter, or by 0.04 × 10²¹ V/m² where it is small."]}, "run_times": {"this_property": ["r²SCAN single point with electric field gradients, 2 runs (14 atoms): 24 s (6×6×6 k-mesh) and 40 s (500 k-points) on 16 vCPUs."]}}